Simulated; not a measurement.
{"formula": "K3Ag2VCl9", "space_group": "P-3m1", "property": "relaxed structure and formation energy", "method": {"name": "r²SCAN+U+rVV10 (U = 1 eV on V)", "program": "dft", "known_error": "On oxides and halides with a U in our tests, it missed measured formation enthalpies by 0.03 eV per atom and volumes by 2% on average. Its competing phases and elements may have used any of our builds. Put on one zero, their energies agreed within 0.13 meV per atom in nine of ten, but about one magnetic run in fifty ended in another state."}, "notes": ["A learned potential took the relaxation's first steps, and DFT finished it. No distortion of lower symmetry was looked for, except any that an order of spins or orbitals brings, so the crystal may be unstable against one.", "The hull is built from a list of measured and predicted phases of these elements, in the same method. Most of those were relaxed by a learned potential and then loosely by DFT, which in a few left the potential's cell as it was.", "The energies of the metals with a U, and of O₂, F₂ and Cl₂, each have a shift that is fitted to measured formation enthalpies.", "The states at the Fermi level are averaged over about 0.1 eV.", "A label such as K1 counts that element's sites, in the structure's order.", "The formation energy is relative to bcc K, fcc Ag, V's fitted energy and Cl₂'s fitted energy.", "Our list of phases has no other structure of this formula, so none was compared.", "r²SCAN+U+rVV10 can choose the wrong magnetic order, or give one to a crystal that really has none."], "caution": "Some of these results are doubtful; see the notes after them.", "structure": {"cell": {"a": 7.094, "c": 8.755}, "sites": [["K", "1a", 0, 0, 0], ["K", "2d", "1/3", "2/3", 0.3166], ["Ag", "2d", "1/3", "2/3", 0.832], ["V", "1b", 0, 0, 0.5], ["Cl", "3e", 0.5, 0, 0], ["Cl", "6i", 0.1593, 0.8407, 0.6556]], "relaxed_in": "r²SCAN+U+rVV10 (U = 1 eV on V)", "before_relaxation": {"source": "a calculated one from the Alexandria database", "space_group": "P-3m1", "cell": {"a": 7.294, "c": 8.917}, "sites": [["K", "1a", 0, 0, 0], ["K", "2d", "1/3", "2/3", 0.2814], ["Ag", "2d", "1/3", "2/3", 0.8285], ["V", "1b", 0, 0, 0.5], ["Cl", "3e", 0.5, 0, 0], ["Cl", "6i", 0.1527, 0.8473, 0.6523]]}}, "values": {"formation_energy_eV_per_atom": -1.484, "energy_above_hull_meV_per_atom": 39, "band_gap_eV": 0.0, "states_at_fermi_level_per_eV_per_atom": 0.14, "unenhanced_sommerfeld_coefficient_mJ_per_K2_per_mol_of_atoms": 0.33, "density_g_per_cm3": 3.06, "volume_Å3_per_atom": 25.44, "magnetic_order": "ferromagnetic", "kind_of_order_is_decided_in_this_method": true, "net_moment_μB_per_formula_unit": 3.0, "dimensions_of_bonding": 3, "is_polar": false, "nearest_neighbours_Å": {"V–Cl": 2.38, "Ag–Cl": 2.52, "K–Cl": 3.45}, "neighbours": {"K1": "12 Cl (6 at 3.55 and 6 at 3.59 Å) [KCl₁₂ cuboctahedron]", "K2": "12 Cl (3 at 3.45, 6 at 3.56 and 3 at 3.66 Å) [KCl₁₂ cuboctahedron]", "Ag": "6 Cl (3 at 2.52 and 3 at 2.64 Å) [AgCl₆ octahedron]", "V": "6 Cl at 2.38 Å [VCl₆ octahedron]", "Cl1": "2 Ag at 2.52 Å (180° apart) and 4 K (2 at 3.45 and 2 at 3.55 Å)", "Cl2": "1 V at 2.38 Å, 1 Ag at 2.64 Å (V–Cl–Ag 179°) and 4 K (2 at 3.56, 1 at 3.59 and 1 at 3.66 Å)"}, "lowest_mixture_of_other_formulas": [{"formula": "K3VCl6", "space_group": "P2_1/c", "share_of_atoms": 0.444, "formation_energy_eV_per_atom": -1.991, "structure_is_by_analogy": true}, {"formula": "Ag5Cl6", "space_group": "C2/m", "share_of_atoms": 0.244, "formation_energy_eV_per_atom": -0.605, "structure_is_from": "Alexandria"}, {"formula": "K2VCl6", "space_group": "P4/mnc", "share_of_atoms": 0.2, "formation_energy_eV_per_atom": -1.754, "structure_is_by_analogy": true}, {"formula": "KAgCl3", "space_group": "Pnma", "share_of_atoms": 0.111, "formation_energy_eV_per_atom": -1.258, "structure_is_from": "Alexandria"}], "energy_above_that_mixture_meV_per_atom": 39}, "notes_on_the_results": {"notes": ["Through its 6 Cl, Ag shares corners with 3 Ag (Ag–Cl–Ag 180°) and 3 V. Through its 6 Cl, V shares corners with 6 Ag. That count leaves out K.", "Occupations of the d shells' natural orbitals, out of 1 for each spin, with U = 1 eV on V: V, majority 0.99 × 2, 0.30 × 2, 0.13 and minority 0.23 × 2, 0.09, 0.07 × 2.", "The electrons with a U may settle in several states, and this is the lowest that a search found in this cell.", "Its Fermi level lies about 0.3 eV below a gap of about 0.8 eV, with 1 hole between them for every 15 atoms.", "The crystal comes out as a metal with its U, which suits insulators: a U favours moments, and an order of charges or orbitals that would open a gap can be missed."]}, "run_times": {"relaxation_and_ground_state": ["The learned potential PET-OMat, first guess at the structure, which DFT may not use (15 atoms): 10 s on 4 vCPUs (AMD EPYC).", "r²SCAN+U+rVV10 single point, 3 runs (15 atoms): from 47 s (100 k-points, light settings) to 2.7 min (36 k-points, spin-polarised) on 4 vCPUs (Intel Xeon), summing to 5.3 min.", "r²SCAN+U+rVV10 search for the lowest filling of the orbitals, 2 runs (15 atoms, 9 k-points, spin-polarised, light settings): 22 s to 2.1 min each on 4 vCPUs (Intel Xeon).", "r²SCAN+U+rVV10 relaxation, 3 runs (spin-polarised): from 25 s (15 atoms, 288 k-points, 2 steps) to 76 s (30 atoms, 144 k-points, 4 steps) on 16 vCPUs (Intel Xeon), summing to 2.8 min.", "r²SCAN+U+rVV10 single point, 14 runs (spin-polarised, light settings): from 9 s (15 atoms, 100 k-points) to 97 s (30 atoms, 72 k-points) on 16 vCPUs, summing to 7.0 min.", "r²SCAN+U+rVV10 single point, 3 runs (15 atoms, spin-polarised, light settings): from 12 s to 24 s (both of those: 18 k-points) on 4 vCPUs (Intel Xeon), summing to 58 s.", "r²SCAN+U+rVV10 single point with band energies, 3 runs (15 atoms, 288 k-points, spin-polarised): from 22 s (bands at 11 k-points) to 45 s (bands at 104 k-points) on 16 vCPUs (Intel Xeon), summing to 96 s.", "Together these used 3.7 vCPU-hours."]}}